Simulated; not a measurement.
{"formula": "Rb5PdAuO2", "space_group": "P4/mmm", "property": "Mössbauer parameters", "of": {"nucleus": "197Au"}, "method": {"name": "r²SCAN+rVV10", "program": "dft", "known_error": "Those of linear gold(I) were 11 to 38% too small, and those of square-planar gold(III) up to 1.9 mm/s off, most of all where the measured one is near zero."}, "notes": ["Spin–orbit coupling is left out, which can move the gradients at and beside Au. In our tests it moved some heavy elements' by next to nothing, and Bi's in Bi₂Se₃ by over half.", "The line was fitted to shifts from −1.47 to +2.45 mm/s, so one outside that range may be further off."], "structure": {"cell": {"a": 5.512, "c": 9.385}, "sites": [["Rb", "1a", 0, 0, 0], ["Rb", "4i", 0, 0.5, 0.2861], ["Pd", "1b", 0, 0, 0.5], ["Au", "1c", 0.5, 0.5, 0], ["O", "2g", 0, 0, 0.2821]], "relaxed_in": "r²SCAN+rVV10", "starting_structure": "a calculated one from the Alexandria database"}, "values": {"sites": {"Au": {"isomer_shift_mm_per_s": null, "quadrupole_splitting_mm_per_s": 0.02, "Vzz_1e21_V_per_m2": 0.18, "asymmetry": 0, "Vzz_axis": "along c"}}}, "ground_state": {"method": "r²SCAN+rVV10", "program": "dft", "energy_above_hull_meV_per_atom": 57, "magnetic_order": "none"}, "notes_on_the_results": {"notes": ["The parameters are for atoms at rest. Velocities are for the γ ray of 77.3 keV. The splitting has the sign of eQVzz, for the ground level's tabulated quadrupole moment Q of +547 mb (Stone, IAEA, INDC(NDS)-0833, 2021).", "At Au the isomer shift comes out as +7.47 mm/s.", "By Löwdin's projections in the DFT code, Au's d orbitals hold 9.96 electrons, and dxy + dx²−y² − (dxz + dyz)/2 − dz² is 0.00, with z along the axis of Vzz. These counts move charge from anions to cations, so they compare only between sites with like neighbours, and to about 0.03 electron. A positive imbalance makes Vzz more positive, but uneven p orbitals, which aren't counted, often outweigh it.", "The isomer shift is against a source in Pt, from the density at the nucleus by a straight line that is fitted to the measured shifts of 12 sites. It misses those by nearly a fifth of their range, so the shift isn't given as a value."]}, "run_times": {"this_property": ["r²SCAN+rVV10 single point with electric field gradients (9 atoms, 1,440 k-points): 76 s on 4 vCPUs (Intel Xeon).", "r²SCAN+rVV10 single point with electric field gradients on a coarser k-mesh as a check (9 atoms, 640 k-points): 53 s on 4 vCPUs (Intel Xeon).", "r²SCAN+rVV10 single point (9 atoms, 300 k-points): 43 s on 4 vCPUs (Intel Xeon).", "Together these used 11 vCPU-minutes."]}}